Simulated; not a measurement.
{"formula": "Sc2Ir3In", "space_group": "P-3m1", "property": "relaxed structure and formation energy", "method": {"name": "r²SCAN", "program": "our DFT code", "known_error": "On alloys and other crystals with few anions or none in our tests, it missed measured formation enthalpies by 0.05 eV per atom and volumes by 1.5% on average. Its competing phases and elements may have used any of our builds. Put on one zero, their energies agreed within 0.13 meV per atom in nine of ten, but about one magnetic run in fifty ended in another state."}, "notes": ["A learned potential took the relaxation's first steps, and DFT finished it. No distortion of lower symmetry was looked for, except any that an order of spins or orbitals brings, so the crystal may be unstable against one.", "The values with spin–orbit coupling rest on a further run, with no atom moved. All the others leave it out. In our tests on six compounds, our DFT code and VASP differed by 0.01 eV per atom on average in the coupling's effect on the formation energy.", "The hull is built from a list of measured and predicted phases of these elements, in the same method. Most of those were relaxed by a learned potential and then loosely by DFT, which in a few left the potential's cell as it was.", "In our tests the cohesive energies of 22 transition metals missed by 0.4 eV per atom on average, and a compound carries its elements' errors in proportion.", "The states at the Fermi level are averaged over about 0.1 eV.", "A label such as Sc1 counts that element's sites, in the structure's order.", "The formation energy is relative to hcp Sc (ferromagnetic in r²SCAN, unlike the real metal; the moments lower that metal by about 40 meV per Sc atom), fcc Ir and tetragonal In.", "Our list of phases has no other structure of this formula, so none was compared."], "structure": {"cell": {"a": 4.537, "c": 11.13}, "sites": [["Sc", "1a", 0, 0, 0], ["Sc", "1b", 0, 0, 0.5], ["Sc", "2d", "1/3", "2/3", 0.1702], ["Ir", "2c", 0, 0, 0.2464], ["Ir", "2d", "1/3", "2/3", 0.4177], ["Ir", "2d", "1/3", "2/3", 0.9197], ["In", "2d", "1/3", "2/3", 0.6671]], "relaxed_in": "r²SCAN", "before_relaxation": {"source": "a guess, made by putting other elements into another crystal's structure, and relaxing or resizing it with learned potentials", "space_group": "P-3m1", "cell": {"a": 4.54, "c": 11.12}, "sites": [["Sc", "1a", 0, 0, 0], ["Sc", "1b", 0, 0, 0.5], ["Sc", "2d", "1/3", "2/3", 0.1702], ["Ir", "2c", 0, 0, 0.2472], ["Ir", "2d", "1/3", "2/3", 0.4174], ["Ir", "2d", "1/3", "2/3", 0.919], ["In", "2d", "1/3", "2/3", 0.6671]]}}, "values": {"formation_energy_eV_per_atom": -0.864, "energy_above_hull_meV_per_atom": 1, "cohesive_energy_eV_per_atom": 6.17, "band_gap_eV": 0.0, "states_at_fermi_level_per_eV_per_atom": 0.07, "unenhanced_sommerfeld_coefficient_mJ_per_K2_per_mol_of_atoms": 0.17, "density_g_per_cm3": 13.08, "volume_Å3_per_atom": 16.53, "magnetic_order": "none", "formation_energy_with_spin_orbit_eV_per_atom": -0.842, "band_gap_with_spin_orbit_eV": 0.0, "states_at_fermi_level_with_spin_orbit_per_eV_per_atom": 0.06, "dimensions_of_bonding": 3, "is_polar": false, "nearest_neighbours_Å": {"Sc–Ir": 2.74, "Ir–In": 2.78}, "neighbours": {"Sc1": "8 Ir (2 at 2.74 and 6 at 2.77 Å) and 6 Sc at 3.23 Å", "Sc2": "8 Ir (6 at 2.77 and 2 at 2.82 Å) and 6 In at 3.21 Å", "Sc3": "8 Ir (4 at 2.75, 1 at 2.79 and 3 at 2.80 Å), 3 In at 3.18 Å and 3 Sc at 3.23 Å", "Ir1": "5 Sc (1 at 2.74, 3 at 2.75 and 1 at 2.82 Å), 3 In at 2.79 Å and 6 Ir (3 at 3.21 and 3 at 3.24 Å)", "Ir2": "4 Sc (1 at 2.75 and 3 at 2.77 Å), 4 In at 2.78 Å and 6 Ir (3 at 3.20 and 3 at 3.24 Å)", "Ir3": "7 Sc (3 at 2.77, 1 at 2.79 and 3 at 2.80 Å), 1 In at 2.81 Å and 6 Ir (3 at 3.17 and 3 at 3.21 Å)", "In": "8 Ir (4 at 2.78, 3 at 2.79 and 1 at 2.81 Å) and 6 Sc (3 at 3.18 and 3 at 3.21 Å)"}, "lowest_mixture_of_other_formulas": [{"formula": "Sc3Ir4In", "space_group": "R-3m", "share_of_atoms": 0.667, "formation_energy_eV_per_atom": -0.93, "structure_is_from": "Alexandria"}, {"formula": "ScIr2In", "space_group": "Fm-3m", "share_of_atoms": 0.333, "formation_energy_eV_per_atom": -0.734, "structure_is_from": "the Materials Project"}], "energy_above_that_mixture_meV_per_atom": 1}, "notes_on_the_results": {"notes": ["The relaxed crystal is itself among the listed phases, one built by analogy with a form of Sc₂Pd₃In.", "No lower state came from starting with parallel spins.", "It has no gap, as the valence and conduction bands overlap, by at least 0.23 eV.", "With spin–orbit coupling it has no gap, as the valence and conduction bands overlap by at least 0.08 eV. Without it there is none, as they overlap by at least 0.23 eV. The two overlaps come from different k-points, so a change in them needn't all be the coupling's."]}, "run_times": {"relaxation_and_ground_state": ["The learned potential PET-MAD, first guess at the structure, which DFT may not use (12 atoms): 17 s on 4 vCPUs (AMD EPYC).", "Our DFT code, r²SCAN single point, 5 runs (12 atoms): from 12 s (50 k-points, spin-polarised) to 27 s (605 k-points) on 4 vCPUs, summing to 96 s.", "Our DFT code, r²SCAN relaxation (12 atoms, 243 k-points, 4 steps): 9 s on 16 vCPUs (AMD EPYC).", "Our DFT code, r²SCAN single point with band energies, 2 runs (12 atoms, 243 k-points): 12 s (bands at 139 k-points) and 14 s (bands at 378 k-points) on 16 vCPUs (AMD EPYC).", "Our DFT code, r²SCAN single point with band energies, 2 runs (12 atoms, 243 k-points): 14 s (bands at 9 k-points) and 14 s (bands at 19 k-points) on 4 vCPUs.", "Our DFT code, r²SCAN single point with density of states (12 atoms, 144 k-points, 1,152-point k-mesh for the density of states): 13 s on 16 vCPUs (AMD EPYC).", "Our DFT code, r²SCAN+SOC single point with density of states (12 atoms, 144 k-points, 1,152-point k-mesh for the density of states): 58 s on 16 vCPUs (AMD EPYC).", "Our DFT code, r²SCAN+SOC single point with band energies (12 atoms, 144 k-points, bands at 10 k-points): 12 s on 16 vCPUs (AMD EPYC).", "Together these used 41 vCPU-minutes."]}}